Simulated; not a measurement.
{"formula": "Ag2MnI4", "space_group": "P-42m", "property": "band gap", "method": {"name": "HSE06, without phonons or spin–orbit coupling, but for the values that name the coupling", "program": "dft", "known_error": "We have no test on such magnets, and in our tests on 44 magnetic insulators of 3d metals HSE06 missed the measured gap by 0.7 eV on average."}, "notes": ["Whether the gap is direct is judged in the zone of the magnetic cell, which is twice as large as the crystal's primitive cell and folds its bands.", "Excitations within a partly filled d shell can absorb light far below this gap.", "That is with the moments along c, and is only an estimate, since a magnet's band edges may be other states in the two methods.", "The remaining notes are on the crystal's structure and ground state.", "r²SCAN+U+rVV10 can choose the wrong magnetic order, or give one to a crystal that really has none."], "caution": "The crystal's structure or ground state is in some doubt; see the notes after the results.", "structure": {"cell": {"a": 6.562, "c": 5.815}, "sites": [["Ag", "2e", 0.5, 0, 0], ["Mn", "1a", 0, 0, 0], ["I", "4n", 0.2422, 0.2422, 0.2775]], "relaxed_in": "r²SCAN+U+rVV10 (U = 1.7 eV on Mn)", "starting_structure": "a calculated one from the Alexandria database"}, "values": {"band_gap_eV": 3.36, "gap_type": "direct", "least_direct_gap_eV": 3.36, "band_gap_with_spin_orbit_eV": 3.12, "sizes_of_the_largest_moments_within_atomic_spheres_μB": {"Mn": 4.53}}, "ground_state": {"method": "r²SCAN+U+rVV10", "program": "dft", "energy_above_hull_meV_per_atom": 53, "band_gap_eV": 2.7, "band_gap_with_spin_orbit_eV": 2.46, "magnetic_order": "antiferromagnetic"}, "notes_on_the_results": {"notes": ["The gap with spin–orbit coupling is HSE06's, less the 0.24 eV that the coupling takes from the gap in r²SCAN+U+rVV10 on this structure.", "The remaining notes are on the crystal's structure and ground state.", "Another structure of this formula, one from OQMD in space group I-42m, lies 17 meV per atom below the crystal."]}, "run_times": {"this_property": ["HSE06 single point with band energies (14 atoms, 18 k-points, bands at 7 k-points, spin-polarised): 84 s on 16 vCPUs (Intel Xeon)."]}}